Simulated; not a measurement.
{"formula": "Ca4Si2O7F2", "space_group": "P2_1/c", "property": "point defect", "of": {"defect": "interstitial H"}, "method": {"name": "r²SCAN supercell at one k-point, searched from several starting structures in PBEsol, relaxed in VASP, given its energies by single points in our DFT code, corrected for its size, and set against HSE06's band edges", "program": "VASP 6.6.1 for the supercells' structures, with our DFT code for their energies, our DFT code for the band edges and the permittivity, and pydefect 0.10.1 for the correction", "known_error": "Hydrogen's levels were 0.07 eV from measured ones on average in eight semiconductors, though in wide gaps it came out deep where a shallow state is also seen; formation energies were 0.5 eV off for Schottky and Frenkel pairs, nearly all in halides, and a like calculation of neutral oxygen vacancies was 0.8 eV off. All those tests but the oxygen vacancies' had VASP's energies for the supercells, and not our DFT code's. The cells weren't relaxed again in our DFT code, which would usually change the energies only slightly."}, "notes": ["Charges from +1 to −1 were calculated, in a supercell of 120 atoms whose images lie 11.0 Å apart. There, at one mean-value k-point, away from Γ, VASP relaxed 13 defect structures with PBEsol, and then, with r²SCAN, the best at each charge that the defect held. A relaxation stops, often at its first step in the second functional, once it is predicted to gain under 4 meV more in the first or 8 meV in the second, and that gain is counted. One that runs out of steps may have up to 50 meV left. The size correction (after Kumagai and Oba) uses a static permittivity of 7.8 to 9.0 by axis.", "Only its likeliest places were calculated, so a lower one may have been missed. Only the nearest neighbours are listed, so longer bonds may be left out. HSE06 often makes so wide a gap too narrow, by a few tenths of an eV or, in the widest, by over 2 eV, so levels may lie further from one edge or both than is given, and one just inside the true gap may be missed. The edges' error also passes into the formation energies of charged states, and of those with a shallow or localised carrier.", "The remaining notes are on the crystal's structure and ground state.", "The gap in r²SCAN is typically 20 to 30% too narrow, by our tests."], "structure": {"cell": {"a": 7.524, "b": 10.527, "c": 10.88, "beta": 109.5}, "sites": [["Ca", "4e", 0.0296, 0.0847, 0.3159], ["Ca", "4e", 0.1639, 0.6326, 0.586], ["Ca", "4e", 0.3298, 0.1351, 0.9239], ["Ca", "4e", 0.4703, 0.5964, 0.2007], ["Si", "4e", 0.227, 0.194, 0.6326], ["Si", "4e", 0.3477, 0.6918, 0.8778], ["O", "4e", 0.0887, 0.2358, 0.4904], ["O", "4e", 0.2184, 0.0467, 0.67], ["O", "4e", 0.2291, 0.2187, 0.2559], ["O", "4e", 0.2209, 0.7195, 0.2599], ["O", "4e", 0.3024, 0.5447, 0.8374], ["O", "4e", 0.3612, 0.7324, 0.0242], ["O", "4e", 0.4363, 0.2292, 0.6209], ["F", "4e", 0.0748, -0.0005, 0.8968], ["F", "4e", 0.4274, 0.505, 0.6003]], "relaxed_in": "r²SCAN", "starting_structure": "a measured one from the Crystallography Open Database"}, "values": {"host_band_gap_eV": 6.45, "stable_charges": [1, -1], "transition_levels": [{"charges": "+1/-1", "above_valence_band_eV": 4.17, "below_conduction_band_eV": 2.28}], "formation_energy_with_fermi_level_at_valence_band_top_eV": {"+1": -2.06, "0": 3.1, "-1": 6.29}, "formation_energy_with_fermi_level_in_mid_gap_eV": 1.17, "growth_for_these_energies": {"favours_the_defect": "most", "chemical_potentials_from_elements_at_0_K_eV": {"H": -0.71}, "in_equilibrium_with": ["H₂ gas at 1000 K and 1 bar"]}}, "ground_state": {"method": "r²SCAN", "program": "our DFT code", "energy_above_hull_meV_per_atom": 0, "magnetic_order": "none"}, "notes_on_the_results": {"notes": ["Aligned by the mean electrostatic potential, HSE06's valence-band top lies 0.79 eV below r²SCAN's, and its conduction-band bottom 0.30 eV above r²SCAN's, whose gap is 5.36 eV with the supercell's settings. Unless it is said below, a deep level stays put while those edges move, so its depth changes by that edge's shift.", "The formation energies and levels are from single points in our DFT code with r²SCAN, at the same k-point, on the structures that VASP relaxed: the perfect cell's and the defect's at charges of +1, 0 and −1. The elements' energies are our DFT code's too, as the chemical potentials are. The structures, the spins and the orbitals that decide which states count are VASP's. So are r²SCAN's own gap and band edges above.", "The level (+1/−1) takes more than one electron at once (negative U), and there the charge 0 lies 0.98 eV higher.", "At a charge of +1, it has 1 O at 0.99 Å. At a charge of −1, it has 1 Si at 1.63 Å.", "H₂ is taken as no richer than at 1000 K and 1 bar, and all else is at 0 K. Steam and hydrogen's other gaseous compounds are counted only as solids at 0 K, so in a crystal that hydrogen reduces easily the true formation energy is higher. With the Fermi level less than 2.06 eV above the valence-band top, or less than 0.16 eV below the conduction-band bottom, its energy is below zero, so it would form until it had pushed the Fermi level back."]}, "run_times": {"this_property": ["Our DFT code, r²SCAN single point (60 atoms, 20 k-points): 13 s on 16 vCPUs (AMD EPYC).", "Our DFT code, HSE06 single point with band energies (60 atoms, 6 k-points, bands at 1 k-point): 3.2 min on 32 vCPUs (AMD EPYC).", "Our DFT code, r²SCAN single point with band energies (60 atoms, 24 k-points, bands at 4 k-points): 23 s on 16 vCPUs (AMD EPYC).", "Our DFT code, r²SCAN DFPT Γ-point phonons, permittivity and Born charges with their ground state (60 atoms, 20 k-points, further k-points of its own for the field's response): 6.3 min on 16 vCPUs (AMD EPYC).", "pydefect, finite-size charge corrections, 13 runs: 2 to 3 s each on 4 vCPUs, summing to 31 s.", "Our DFT code, r²SCAN single point, 4 runs (1 k-point): from 72 s (120 atoms) to 2.5 min (121 atoms, spin-polarised) on 4 vCPUs (Intel Xeon), summing to 8.1 min.", "Its runs, timed or not, include those on the perfect crystal, and any on an element, but not those behind its hull of competing phases."]}}